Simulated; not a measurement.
{"material": "amorphous SiO₂/largely crystalline HfO₂ with an oxide layer of 75% Dy and 25% Ba", "family": "dipole layers between amorphous silica and largely crystalline hafnia", "design": {"dopant": "Dy", "codopant": "Ba", "share": 25}, "added_cations_1e14_per_cm2": {"Ba": 1.81, "Dy": 5.44}, "method": "Learned potentials made this structure. NEP89 quenched the two films, and PET-MAD relaxed them, and then, with every mass set to 25 u, melted the middle of the stack at 5000 K, held it at 3200 K for 4.5 ps, cooled it to 1400 K in 9 ps and then to 100 K, and relaxed it. r²SCAN in our DFT code at 500 eV (PAW, Γ point, dipole correction) then relaxed it for up to 12 steps, towards 0.12 eV/Å. Atoms tagged 0 stayed where the potentials put them, and those tagged 2 moved as one body. The undoped stacks' and crystalline oxides' values were calculated beforehand in our DFT code, with the same PAW files. A threshold shift is the vacuum step of a blank, which is the same stack with a layer of HfO₂, less this stack's. The learned potential is poor for open 4f shells, so it melted Y in place of Dy, and only the DFT relaxation tells the two apart. There Dy is trivalent, with its 4f electrons held in the core, so their levels are left out of the gap.", "check_against_measurements": "This method missed its check: for six elements, differences between mean shifts were 0.32 V off, where 0.25 was allowed and predicting no change gives 0.44. That supports a large change's direction, and not its size. The other quantities are unchecked. No measured shift was compared for Ba. Measured with Dy alone, in other stacks: about −0.25 V from a 1 nm cap, of which an unknown share reached the interface (Van Elshocht et al., Journal of Vacuum Science and Technology B 27, 209, 2009).", "limits": "There is no silicon channel, gate metal or fixed charge, and the layer was put at the interface by hand. The potentials have no explicit long-range electrostatics. PET-MAD's energies favour large dipoles more than r²SCAN's do, so it probably exaggerates differences between layers. The slab's free faces can set its gap. The melt's height is fixed by an assumed volume for each oxide, which the added thickness mostly repeats.", "note": "This is one small glass. Its step scatters from glass to glass by 0.6 to 1.2 V, depending on the layer, so only the mean of many is a prediction. A state's shares are as our DFT code divides it among the atoms, and another division would give other shares.", "caution": "Some of these results are doubtful; see the notes after them.", "zero_of_the_shifts": "The blank only adds HfO₂ to HfO₂, which should shift nothing, yet its vacuum step lies 0.26 ± 0.05 V from that of the stack with no layer, for an unknown cause. So the zero of these shifts is unsure by about that much, and those from the blank were mostly more negative than the measured ones.", "threshold_shift_of_all_cells_V": {"mean": -0.667, "standard_error": 0.075, "cells": 128, "mean_from_the_stack_with_no_layer": -0.402}, "r2SCAN": {"vacuum_step_hafnia_less_silica_eV": -0.635, "slab_gap_eV": 4.215, "highest_filled_state_shares": {"O": 0.93, "Si": 0.0, "Hf": 0.02, "Dy": 0.03, "Ba": 0.02}, "lowest_empty_state_shares": {"O": 0.52, "Si": 0.02, "Hf": 0.36, "Dy": 0.06, "Ba": 0.05}, "threshold_shift_V": -1.055, "largest_force_left_eV_per_angstrom": 0.113, "dopants": {"Ba": {"effective_coordination_number": 5.5, "oxygen_bond_angstrom": 2.715, "share_of_its_oxygens_on_Si": 0.6, "share_of_its_oxygens_on_Hf": 0.4}, "Dy": {"effective_coordination_number": 5.36, "oxygen_bond_angstrom": 2.266, "share_of_its_oxygens_on_Si": 0.12, "share_of_its_oxygens_on_Hf": 0.83}}, "Si_O_Si_bridges": 45, "oxygens_on_one_Si": 6, "O_O_bonds": 0}, "structure_from_the_learned_potentials": {"cell_angstrom": [10.5, 10.5, 29.0], "elements": "O O O O O O O O O Si O O Si Si O Si Si Si O O O O O O O Si O O O O O Si O O O O O O O O O O Si Si Si O Si O O O Si O O O Si Si O O Si Si Si O Si O Si Si O O Si O Si Si O Hf O O O O O O O Hf Hf O O O Hf Hf O Hf O O O Hf Hf O Hf O O O Hf O O O O O O Hf O O O O Hf O O Hf O Hf Hf O O O O Hf O Hf O O O O O Hf O Hf Hf O Hf Hf O Hf O Hf O O O O Dy O O Ba Ba Dy O O O Dy O Dy Dy Dy O O O", "tags": "1001000100101011101011011101100011011110001100100000001011101111101100002221211212211121211222111111121212112122211111221221121112222212212221221111111111111111111", "positions_angstrom": [[2.919, 2.558, 10.053], [7.977, 2.748, 6.724], [0.426, 9.484, 7.307], [2.429, 9.147, 12.366], [2.584, 2.646, 5.597], [4.185, 0.449, 6.058], [9.515, 9.741, 5.12], [1.836, 5.482, 9.866], [2.039, 4.202, 7.623], [7.746, 1.691, 7.92], [10.457, 9.741, 11.915], [6.371, 1.012, 7.463], [2.69, 1.13, 9.302], [0.568, 9.525, 5.68], [5.991, 2.456, 14.862], [5.343, 5.3, 9.574], [1.06, 6.187, 11.07], [9.56, 9.828, 8.094], [6.535, 10.385, 10.167], [1.297, 8.131, 5.183], [8.477, 6.205, 9.942], [4.156, 0.532, 9.404], [8.597, 4.931, 5.483], [9.02, 7.672, 11.852], [7.474, 2.176, 9.466], [2.5, 2.057, 13.61], [0.085, 3.268, 6.095], [10.256, 5.361, 11.55], [5.794, 6.56, 10.509], [8.351, 9.051, 7.339], [9.152, 0.88, 7.924], [5.559, 10.349, 6.716], [3.588, 1.137, 14.364], [1.821, 6.497, 12.456], [2.138, 6.81, 7.358], [1.703, 0.216, 10.232], [9.421, 9.345, 9.615], [5.378, 1.995, 11.324], [1.582, 2.775, 14.752], [9.245, 4.48, 8.067], [2.243, 1.184, 7.749], [7.773, 6.522, 7.434], [8.769, 6.05, 11.522], [2.702, 7.706, 13.088], [9.147, 3.828, 6.558], [1.614, 5.299, 5.3], [4.058, 2.949, 11.148], [8.038, 7.598, 5.097], [1.598, 0.23, 5.347], [6.657, 4.666, 8.694], [1.607, 3.85, 6.105], [4.051, 5.562, 8.617], [10.165, 6.702, 6.463], [6.602, 9.758, 5.576], [6.819, 1.389, 10.747], [1.216, 6.734, 6.024], [3.303, 3.076, 12.59], [4.219, 7.251, 12.718], [5.159, 9.794, 9.502], [2.69, 1.112, 6.18], [5.347, 7.735, 11.595], [0.694, 7.635, 10.408], [9.983, 8.566, 10.881], [4.573, 8.716, 10.525], [1.483, 10.317, 11.797], [8.066, 5.465, 8.614], [4.79, 4.314, 10.746], [7.734, 1.547, 12.067], [8.619, 6.443, 6.061], [5.19, 9.317, 7.948], [2.451, 5.576, 8.371], [8.099, 9.102, 5.727], [5.598, 3.914, 22.085], [4.129, 7.415, 23.473], [2.833, 2.168, 23.848], [2.658, 4.157, 18.801], [5.275, 9.164, 23.898], [6.862, 5.723, 20.238], [9.558, 9.094, 20.171], [8.128, 3.916, 21.895], [2.634, 1.138, 17.058], [6.715, 5.664, 22.376], [1.464, 2.168, 22.373], [9.464, 2.614, 19.913], [9.414, 5.12, 19.564], [2.719, 6.318, 17.156], [1.466, 9.166, 22.37], [7.445, 2.421, 16.322], [0.026, 2.164, 23.899], [2.312, 0.172, 18.903], [7.752, 3.842, 17.705], [2.834, 9.169, 23.845], [2.832, 5.671, 23.847], [4.128, 0.415, 23.475], [0.511, 3.836, 19.408], [1.675, 2.269, 20.26], [3.702, 3.094, 20.072], [2.483, 7.817, 14.683], [7.915, 7.878, 15.588], [7.727, 5.249, 12.38], [6.347, 7.458, 19.083], [2.878, 7.416, 21.888], [1.902, 9.163, 20.277], [5.273, 5.664, 23.898], [0.38, 0.537, 18.543], [8.083, 5.668, 23.852], [0.382, 3.369, 17.446], [7.654, 3.906, 19.704], [0.348, 3.917, 22.086], [2.693, 8.925, 17.866], [0.349, 7.417, 22.085], [0.027, 9.166, 23.898], [9.379, 7.416, 23.478], [6.48, 9.03, 20.297], [8.149, 3.939, 15.083], [4.383, 5.213, 17.809], [8.342, 7.301, 18.4], [1.315, 7.854, 16.473], [4.127, 3.914, 23.476], [8.129, 0.416, 21.894], [4.364, 6.808, 19.24], [8.085, 2.168, 23.853], [8.13, 7.415, 21.894], [4.238, 1.992, 16.057], [1.261, 5.874, 20.256], [6.716, 2.167, 22.378], [0.161, 9.447, 16.151], [6.755, 2.168, 20.317], [6.24, 9.002, 17.713], [2.878, 0.417, 21.889], [5.6, 0.417, 22.086], [9.381, 0.415, 23.477], [0.35, 0.416, 22.082], [1.464, 5.668, 22.372], [2.455, 7.434, 19.435], [5.275, 2.165, 23.903], [6.716, 9.166, 22.375], [9.391, 0.557, 20.004], [5.602, 7.415, 22.085], [9.378, 3.916, 23.48], [8.084, 9.169, 23.851], [9.775, 7.145, 19.907], [2.876, 3.917, 21.892], [0.026, 5.667, 23.901], [3.984, 1.21, 19.454], [1.51, 1.129, 12.713], [1.601, 4.571, 16.158], [6.02, 6.171, 17.169], [5.224, 3.929, 19.092], [8.267, 9.689, 13.55], [5.261, 8.072, 15.496], [8.542, 9.238, 17.18], [5.79, 1.45, 17.175], [3.845, 3.93, 16.267], [8.122, 0.474, 18.543], [8.351, 5.842, 16.418], [6.426, 8.426, 12.518], [7.138, 3.377, 13.241], [0.451, 1.243, 16.418], [6.026, 0.362, 19.16], [0.134, 6.233, 16.016], [8.737, 0.979, 15.865], [0.579, 7.509, 18.428]]}, "structure_after_r2SCAN": {"cell_angstrom": [10.5, 10.5, 29.0], "elements": "O O O O O O O O O Si O O Si Si O Si Si Si O O O O O O O Si O O O O O Si O O O O O O O O O O Si Si Si O Si O O O Si O O O Si Si O O Si Si Si O Si O Si Si O O Si O Si Si O Hf O O O O O O O Hf Hf O O O Hf Hf O Hf O O O Hf Hf O Hf O O O Hf O O O O O O Hf O O O O Hf O O Hf O Hf Hf O O O O Hf O Hf O O O O O Hf O Hf Hf O Hf Hf O Hf O Hf O O O O Dy O O Ba Ba Dy O O O Dy O Dy Dy Dy O O O", "tags": "1001000100101011101011011101100011011110001100100000001011101111101100002221211212211121211222111111121212112122211111221221121112222212212221221111111111111111111", "positions_angstrom": [[2.997, 2.571, 10.021], [7.977, 2.748, 6.724], [0.426, 9.484, 7.307], [2.555, 9.058, 12.281], [2.584, 2.646, 5.597], [4.185, 0.449, 6.058], [9.515, 9.741, 5.12], [1.82, 5.45, 9.855], [2.039, 4.202, 7.623], [7.746, 1.691, 7.92], [10.583, 9.72, 11.894], [6.371, 1.012, 7.463], [2.75, 1.14, 9.286], [0.568, 9.525, 5.68], [6.336, 2.385, 14.692], [5.364, 5.326, 9.545], [1.076, 6.172, 11.07], [9.56, 9.828, 8.094], [6.612, 10.387, 10.101], [1.297, 8.131, 5.183], [8.523, 6.193, 9.931], [4.224, 0.563, 9.37], [8.597, 4.931, 5.483], [9.059, 7.716, 11.816], [7.496, 2.219, 9.438], [2.734, 1.966, 13.523], [0.085, 3.268, 6.095], [10.257, 5.383, 11.58], [5.894, 6.612, 10.382], [8.351, 9.051, 7.339], [9.152, 0.88, 7.924], [5.559, 10.349, 6.716], [3.906, 1.063, 14.157], [1.874, 6.464, 12.435], [2.138, 6.81, 7.358], [1.793, 0.177, 10.186], [9.46, 9.365, 9.617], [5.466, 2.005, 11.266], [1.845, 2.623, 14.702], [9.245, 4.48, 8.067], [2.243, 1.184, 7.749], [7.773, 6.522, 7.434], [8.784, 6.105, 11.522], [2.876, 7.619, 12.976], [9.147, 3.828, 6.558], [1.614, 5.299, 5.3], [4.154, 2.97, 11.105], [8.038, 7.598, 5.097], [1.598, 0.23, 5.347], [6.657, 4.666, 8.694], [1.607, 3.85, 6.105], [4.051, 5.562, 8.617], [10.165, 6.702, 6.463], [6.602, 9.758, 5.576], [6.888, 1.38, 10.703], [1.216, 6.734, 6.024], [3.41, 3.086, 12.54], [4.327, 7.082, 12.517], [5.21, 9.816, 9.488], [2.69, 1.112, 6.18], [5.458, 7.726, 11.523], [0.73, 7.615, 10.382], [10.05, 8.577, 10.86], [4.65, 8.746, 10.522], [1.622, 10.25, 11.747], [8.066, 5.465, 8.614], [4.844, 4.358, 10.733], [7.868, 1.492, 11.967], [8.619, 6.443, 6.061], [5.19, 9.317, 7.948], [2.451, 5.576, 8.371], [8.099, 9.102, 5.727], [6.108, 3.703, 21.824], [4.638, 7.204, 23.211], [3.343, 1.957, 23.586], [3.146, 3.96, 18.584], [5.785, 8.954, 23.637], [7.333, 5.513, 19.997], [9.798, 8.917, 19.571], [8.638, 3.705, 21.634], [3.038, 0.972, 16.883], [7.225, 5.454, 22.115], [1.974, 1.957, 22.111], [9.957, 2.442, 19.7], [9.899, 4.941, 19.367], [3.132, 6.168, 17.007], [1.975, 8.956, 22.109], [7.847, 2.255, 16.117], [0.536, 1.954, 23.638], [2.739, 0.037, 18.734], [8.257, 3.662, 17.472], [3.344, 8.958, 23.584], [3.342, 5.46, 23.585], [4.638, 0.204, 23.214], [1.019, 3.669, 19.232], [2.196, 2.052, 20.007], [4.223, 2.897, 19.821], [2.847, 7.74, 14.572], [8.334, 7.753, 15.398], [7.711, 5.369, 12.398], [6.786, 7.237, 18.862], [3.388, 7.206, 21.627], [2.298, 8.956, 20.036], [5.783, 5.453, 23.637], [0.818, 0.412, 18.383], [8.592, 5.456, 23.59], [0.817, 3.234, 17.295], [8.161, 3.709, 19.452], [0.858, 3.706, 21.825], [3.127, 8.768, 17.666], [0.859, 7.206, 21.824], [0.536, 8.955, 23.637], [9.889, 7.205, 23.217], [6.956, 8.832, 20.044], [8.542, 3.799, 14.863], [4.812, 5.029, 17.564], [8.754, 6.979, 18.141], [1.718, 7.742, 16.315], [4.637, 3.703, 23.215], [8.638, 0.205, 21.632], [4.829, 6.606, 19.008], [8.594, 1.957, 23.592], [8.64, 7.204, 21.632], [4.612, 1.846, 15.858], [1.776, 5.652, 20.014], [7.226, 1.956, 22.117], [0.553, 9.318, 16.045], [7.288, 1.933, 20.048], [6.701, 8.792, 17.505], [3.388, 0.206, 21.628], [6.11, 0.206, 21.824], [9.891, 0.204, 23.215], [0.859, 0.205, 21.82], [1.973, 5.457, 22.111], [2.913, 7.24, 19.179], [5.785, 1.954, 23.641], [7.226, 8.955, 22.114], [9.743, 0.42, 19.708], [6.112, 7.204, 21.823], [9.888, 3.705, 23.218], [8.594, 8.958, 23.589], [10.189, 6.948, 19.68], [3.386, 3.706, 21.63], [0.535, 5.456, 23.639], [4.478, 1.018, 19.208], [1.714, 1.049, 12.662], [1.973, 4.46, 15.998], [6.439, 5.964, 16.893], [5.715, 3.718, 18.792], [8.419, 9.736, 13.523], [5.662, 7.899, 15.296], [9.026, 8.972, 17.117], [6.19, 1.205, 16.888], [4.213, 3.785, 16.03], [8.558, 0.43, 18.158], [8.767, 5.701, 16.157], [6.486, 8.407, 12.511], [7.422, 3.353, 13.124], [0.819, 1.12, 16.269], [6.473, 0.151, 18.867], [0.533, 6.127, 15.825], [9.168, 0.922, 15.534], [1.008, 7.304, 18.239]]}, "notes_on_the_results": {"known_limit": "Where our DFT code holds a lanthanide's 4f shell in the core, it uses pslibrary's PAW files with an added f projector. That projector was set by agreement with VASP, so a repeat in VASP isn't wholly independent. "}, "run_times": ["melt and quench of 2 cells with the learned potential PET-MAD, 64 runs (163 atoms): 2,041 to 4,757 s each on 4 vCPUs (AMD EPYC, Intel Xeon).", "r²SCAN relaxation in our DFT code, 128 runs (163 atoms): 119 to 1,450 s each on 16 vCPUs (AMD EPYC, Intel Xeon).", "HSE06 single point in our DFT code, 4 runs (163 atoms): 458 to 1,595 s each on 16 vCPUs (AMD EPYC, Intel Xeon)."]}